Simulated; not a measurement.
{"film": "amorphous In–Zn oxide (In:Zn = 1:2)", "defect": "one N in place of an O", "series": "N atoms in place of O in amorphous In–Zn oxide (In:Zn = 1:2), from site to site", "method": "Plane-wave PAW DFT in our DFT code, at the one k-point (¼, ¼, ¼) and at the film's own fixed lattice. r²SCAN found the structures, with the middle of a smooth cutoff at 330 eV in the searches and then at 540 eV. HSE06, DD-PBE0 and HISS are single points at those structures, at 510 eV. DD-PBE0 has 1/ε∞ = 0.249 of exact exchange, by the film's calculated ε∞, and HISS is a double range-separated hybrid. An even number of electrons was relaxed without spin, and then tested for a lower magnetic state in r²SCAN, but not in the hybrids. \"HSE06, relaxed\" is no single point, but has each structure converged again in HSE06. At each charge DFT relaxed starting structures about the site. Where a first round of those gave a form of the wanted sort, with an even number of electrons, a learned potential proposed more. The lowest form of that sort was taken, which needn't be the lowest in the cell. Where hops were searched, it then settled, step by step, into any lower minimum that it reaches with its charge kept, either over less than 0.2 eV or, if that minimum is no hop away, by a way no higher than its lowest hop. The film wasn't annealed about it. At −1 it's the ion N³⁻ at the chosen O's site, or within 2.5 Å of it. At 0 that N has one hole, and at +1 it's bonded to a neighbouring O, wherever the two then lie. A lone N with two holes, or one that is bonded to several O, wasn't searched. A single hole counts as trapped if two atoms have at least 0.45 of its spin in r²SCAN, by Hirshfeld's moments. r²SCAN tends to spread a hole, and to distort the film too little about it. It may find none where a hybrid would, and the hybrids' single points may bind one too weakly. That, or a missed form, would make the correlation energy U too low. A formation energy has the Fermi level at the same method's conduction edge, counts N from ½N₂ and O from ½O₂ at rest, and has Kumagai and Oba's correction for a charge's images. A level (q/q′) is the Fermi level at which those charges' lowest forms tie. Unless they say otherwise, levels are counted from the same method's conduction edge in the perfect cell, with its atoms at rest, so a positive one is in the band. The valence edge is that cell's highest filled level, and a level under it means that the holes would rather be in the band. Two charges' forms may lie at different places, and what is calculated from both then includes the energy of that move. The edges are from a 2×2×2 mesh through Γ. Electrons that spread over more than a quarter of the atoms are the band's, and give no value. Atoms' charges and spins, lengths and harmonic wavenumbers are r²SCAN's, the last with all but the defect's own atoms held. A free energy adds the ideal gases, those atoms' modes and an O₂'s spin states, less the chosen O's three modes for each O of the film that those atoms include or replace, and no other change in the film's vibrations or edges. To see whether the glass itself had relaxed, each of r²SCAN's forms was undone and relaxed, which can miss a gain. A form one hop away wasn't, and may include one. It's the end of a hop that was recorded, and others may end lower. In, Ga and Zn count as bonded to O, F or N within 2.65, 2.35 and 2.5 Å, and to Cl within 0.35 more. Two anions are bonded within 2.1 Å, or 2.3 with Cl. A metal's count of O leaves out an added O₂. Its bond to O is broken or made if it passes that length by 0.15 Å on both sides. Coordinates are in Å from the middle of the defect's anions, or from the O that has most of a lone hole, as are a form's distances to the chosen site and to other forms. The film's change leaves out any atom that is added or taken out, with its bonds.", "film's_making": "The film is modelled by 7 cubic, periodic and stoichiometric cells of 156 atoms, with no surface and no hydrogen of their own. A learned potential cooled each from a melt, at 10 K/ps from 1,900 to 700 K, at no pressure. 1 more of this film's cells was dropped for beginning to crystallise. r²SCAN relaxed the cells to zero pressure, though a cube keeps a shear stress of about 1 GPa, and aged them: it put a vacancy (neutral, and +2) or a proton at each O, or a hydride beside each metal atom, relaxed, undid that and relaxed again, and kept any form that was over 0.04 eV lower with no O–O or metal–metal bond. A wider search can still find lower ones. A sputtered or ALD film isn't made so, and its structure may differ.", "known_errors": "At 30 sites of ten such defects in three compositions, r²SCAN's search was repeated with up to twice the starts and other random shakes. Of their 55 forms, 51 kept their energy within 0.05 eV. The other four differed by 0.3 to 0.5 eV (20 to 35% of r²SCAN's mean gap), two each way, so a search can miss a lower form. In cells four times as large, relaxed again in r²SCAN at the lower cutoff and with no new search, 55 formation energies moved by 0.13 eV, and 39 levels by 0.12 (root mean squares; both about 9% of that gap). Those of charged added O, of two holes and of two trapped electrons moved by up to 0.5. At the same structures, 16 r²SCAN levels differed in VASP by 0.04 eV, and 47 formation energies by 0.08 (root mean squares; 3 and 6% of that gap). From each method's conduction edge, 27 two-electron levels of added O, and of N, F or Cl in an O's place, lay on average 0.60 eV higher in r²SCAN than in the RPA with G₀W₀'s edge, and 0.42 higher in HSE06 (20 and 14% of G₀W₀'s gap). DD-PBE0's and HISS's differed from the RPA's by 2 and 4% of it (root mean squares).", "lab_check": "No energy or level of this defect in an amorphous film was compared with a measurement, so those and their trends with composition are unchecked. In crystals, the enthalpies of making Zn₃N₂, GaN and InN from their metals' oxides and N₂, with O₂ given off, were compared with measured ones, at 298 K and with r²SCAN's harmonic modes. HSE06's were 8% too low (0.39 eV for each N; a root mean square), which misses our bar of 0.2 eV, DD-PBE0's 8%, r²SCAN's 6% and HISS's 3%. HSE06's changes between metals were off by 22% of the measured changes, within our bar of 50%. In crystalline ZnO, the (0/−1) level's depth under the conduction edge was compared with a measured optical threshold. HSE06's was 45% too shallow (0.95 eV), which misses our bar of 0.3 eV, r²SCAN's 72%, DD-PBE0's 30% and HISS's 27%, though a threshold can overstate a level's depth. There HSE06 puts most of the neutral form's hole on N, as is observed. The level's change between oxides is unchecked. HSE06's gap of amorphous InGaZnO₄ is 21% under measured ones, and DD-PBE0's and HISS's are 8 to 9% over.", "cell": {"atoms": "In24 Zn48 O84", "side_Å": 12.61, "film's_density_g/cm³": 6.17}, "site": "cell 6, site 130 (Zn3), an O that was chosen at random, apart from its cell's others", "that_O_in_the_perfect_film": {"its_metals_(and_how_many_O_each_has)": "Zn at 1.86 Å (4 O), Zn at 1.90 Å (4 O), Zn at 1.90 Å (4 O)", "Bader_charge_e": -1.26, "electron's_potential_energy_over_the_mean_at_O_eV": 0.43, "atoms_within_3.5_Å_of_it_xyz": "O 0.00 0.00 0.00; Zn 1.03 1.49 0.43; Zn -0.49 -0.65 1.71; Zn 0.57 -1.68 -0.68; O -0.09 -2.59 1.05; Zn -1.34 -0.16 -2.45; O -1.57 1.62 -1.96; O 1.87 1.99 -1.31; Zn 0.08 2.51 -1.93; O -0.16 -1.75 -2.72; O -2.54 -1.41 -1.52; O 0.25 2.67 1.89; O 0.63 -0.20 3.24; O -2.35 -0.97 2.16"}, "cell's_gap_eV": {"r²SCAN": 1.11, "HSE06": 2.24, "DD-PBE0": 2.92, "HISS": 3.13, "HSE06, relaxed": 2.27}, "calculated_static_permittivity_in_the_correction": 14.1, "charges": [{"charge": "+1", "starting_structures": "33", "it_is": "N bonded to an O", "bonds": ["O–N at 1.550 Å"], "its_anions": [{"atom": "O", "its_metals_(and_how_many_O_each_has)": "Zn at 1.95 Å (4 O), Zn at 1.96 Å (4 O)", "Bader_charge_e": -0.88}, {"atom": "N", "its_metals_(and_how_many_O_each_has)": "Zn at 1.92 Å (3 O), Zn at 1.96 Å (3 O), Zn at 1.98 Å (3 O)", "Bader_charge_e": -0.87}], "from_the_chosen_site_Å": 1.1, "film's_change": {"furthest_move": "O by 1.14 Å", "move_over_0.5_Å": "1 O", "bonds_broken": "1 Zn–O"}, "atoms_within_3.5_Å_xyz": "O -0.41 0.43 -0.50; N 0.41 -0.43 0.50; Zn 1.67 0.85 1.18; Zn -0.80 -0.87 -1.91; Zn 0.70 1.88 -1.19; Zn 1.04 -2.21 -0.09; Zn -0.10 -1.11 2.27; O 2.52 1.39 -0.60; O -2.00 -2.03 -0.87; O 0.37 -2.45 -2.13; Zn -2.90 1.56 -0.50; O 0.83 2.10 2.60", "its_own_atoms'_wavenumbers_cm⁻¹": [723, 601, 508, 498, 372, 263], "highest_filled_Kohn–Sham_level,_where_it's_over_the_valence_edge_and_lies_at_the_defect,_from_the_conduction_edge_eV": {"r²SCAN": -0.87, "HSE06": -1.9, "DD-PBE0": -2.58, "HISS": -2.77, "HSE06, relaxed": -1.76}, "formation_energy_eV": {"r²SCAN": 4.79, "HSE06": 5.0, "DD-PBE0": 5.32, "HISS": 5.68, "HSE06, relaxed": 5.01}, "of_which_the_images'_correction_in_r²SCAN_eV": 0.11, "to_add_for_a_free_energy_eV": {"against": "1 bar of N₂ and 0.2 bar of O₂"}}, {"charge": "0", "starting_structures": "8, of which 1 shared their charge with a band, or had no bond to hold it", "its_anions": [{"atom": "N", "its_metals_(and_how_many_O_each_has)": "Zn at 1.87 Å (3 O), Zn at 1.89 Å (3 O), Zn at 1.90 Å (3 O)", "Bader_charge_e": -1.12, "spin": 0.73}], "atoms_with_at_least_0.1_of_the_hole's_spin": [{"atom": "N", "its_metals_(and_how_many_O_each_has)": "Zn at 1.87 Å (3 O), Zn at 1.89 Å (3 O), Zn at 1.90 Å (3 O)", "Bader_charge_e": -1.12, "spin": 0.73, "is_the_defect's_own_atom": true}], "from_the_chosen_site_Å": 0.15, "film's_change": {"furthest_move": "O by 0.25 Å"}, "atoms_within_3.5_Å_xyz": "N 0.00 0.00 0.00; Zn 0.94 1.57 0.38; Zn -0.70 -0.60 1.65; Zn 0.40 -1.68 -0.80; O -0.24 -2.59 1.01; O -1.62 1.53 -1.79; Zn -1.48 -0.18 -2.55; O 1.79 2.09 -1.37; Zn -0.05 2.52 -1.98; O 0.46 -0.21 3.19; O 0.14 2.72 1.86; O -0.31 -1.77 -2.83; O -2.67 -1.42 -1.57; O -2.52 -0.97 2.13; O 2.77 1.74 1.20; O 2.02 -2.45 -1.45", "formation_energy_eV": {"r²SCAN": 4.37, "HSE06": 4.51, "DD-PBE0": 4.52, "HISS": 4.59, "HSE06, relaxed": 4.51}}, {"charge": "−1", "starting_structures": "25", "it_is": "a nitride ion", "its_anions": [{"atom": "N", "its_metals_(and_how_many_O_each_has)": "Zn at 1.87 Å (2 O), Zn at 1.88 Å (3 O), Zn at 1.91 Å (3 O), Zn at 1.99 Å (3 O)", "Bader_charge_e": -1.49}], "from_the_chosen_site_Å": 0.09, "film's_change": {"furthest_move": "Zn by 0.69 Å", "move_over_0.5_Å": "1 Zn and 1 O", "bonds_broken": "2 Zn–O", "bonds_made": "1 Zn–O"}, "atoms_within_3.5_Å_xyz": "N 0.00 0.00 0.00; Zn 0.92 -1.60 -0.31; Zn 1.07 1.45 0.53; Zn -0.52 -0.57 1.75; Zn -0.98 -0.17 -1.72; O -0.02 -2.61 1.28; O -1.57 1.65 -1.99; O 1.93 2.08 -1.21; Zn 0.10 2.51 -1.80; O -2.52 -1.36 -1.46; O -0.22 -1.66 -2.91; O 0.30 2.69 2.01; O 0.64 -0.22 3.32; O -2.35 -0.97 2.26", "its_own_atoms'_wavenumbers_cm⁻¹": [668, 592, 483], "highest_filled_Kohn–Sham_level,_where_it's_over_the_valence_edge_and_lies_at_the_defect,_from_the_conduction_edge_eV": {"r²SCAN": -0.36, "HSE06": -1.29, "DD-PBE0": -1.97, "HISS": -2.04, "HSE06, relaxed": -1.34}, "formation_energy_eV": {"r²SCAN": 4.33, "HSE06": 4.18, "DD-PBE0": 3.89, "HISS": 4.05, "HSE06, relaxed": 4.15}, "of_which_the_images'_correction_in_r²SCAN_eV": 0.09, "to_add_for_a_free_energy_eV": {"against": "1 bar of N₂ and 0.2 bar of O₂", "100 °C": -0.05}}], "between_the_charges'_forms_in_r²SCAN_Å": {"+1 and 0": 1.2, "+1 and −1": 1.0, "0 and −1": 0.2}, "levels_from_the_conduction_edge_eV": {"(+1/−1)": {"r²SCAN": -0.23, "HSE06": -0.41, "DD-PBE0": -0.71, "HISS": -0.82, "HSE06, relaxed": -0.43}, "(+1/0)": {"r²SCAN": -0.42, "HSE06": -0.49, "DD-PBE0": -0.8, "HISS": -1.09, "HSE06, relaxed": -0.5}, "(0/−1)": {"r²SCAN": -0.05, "HSE06": -0.33, "DD-PBE0": -0.62, "HISS": -0.54, "HSE06, relaxed": -0.36}}, "those_levels_over_the_valence_edge_eV": {"(+1/−1)": {"r²SCAN": 0.88, "HSE06": 1.83, "DD-PBE0": 2.2, "HISS": 2.31, "HSE06, relaxed": 1.83}, "(+1/0)": {"r²SCAN": 0.69, "HSE06": 1.75, "DD-PBE0": 2.11, "HISS": 2.03, "HSE06, relaxed": 1.76}, "(0/−1)": {"r²SCAN": 1.06, "HSE06": 1.91, "DD-PBE0": 2.3, "HISS": 2.59, "HSE06, relaxed": 1.9}}, "correlation_energy_U,_the_second_electron's_level_less_the_first's_eV": {"r²SCAN": 0.37, "HSE06": 0.16, "DD-PBE0": 0.18, "HISS": 0.55, "HSE06, relaxed": 0.14}, "stablest_of_these_charges_at_the_conduction_edge,_before_any_hop": {"r²SCAN": "−1", "HSE06": "−1", "DD-PBE0": "−1", "HISS": "−1", "HSE06, relaxed": "−1"}, "those_methods_agree_on_it": true, "formation_energy_of_this_site's_bare_vacancy,_before_any_settling_elsewhere,_by_charge_eV": {"+2": {"r²SCAN": 2.98, "HSE06": 3.23, "DD-PBE0": 3.85, "HISS": 4.32, "HSE06, relaxed": 3.28}, "0": {"r²SCAN": 2.98, "HSE06": 2.83, "DD-PBE0": 2.83, "HISS": 3.25, "HSE06, relaxed": 2.82}}, "energy_of_filling_it_from_½N₂,_with_electrons_at_the_conduction_edge_eV": {"from charge 0 to −1": {"r²SCAN": 1.35, "HSE06": 1.36, "DD-PBE0": 1.06, "HISS": 0.8, "HSE06, relaxed": 1.32}, "from charge +2 to −1": {"r²SCAN": 1.34, "HSE06": 0.95, "DD-PBE0": 0.04, "HISS": -0.27, "HSE06, relaxed": 0.87}}, "note_on_the_runs": "A run of rough relaxations has up to four, with the time of all and the steps of the longest.", "run_times": ["rough r²SCAN relaxations of a search, in our DFT code, 28 runs (156 atoms): 70 to 3,956 s each on 4 vCPUs (AMD EPYC, Intel Xeon).", "relaxations with a learned potential, and not DFT, 2 runs (156 atoms): 4 to 7 s each on one shared H100.", "r²SCAN relaxation and single point, in our DFT code, 4 runs (156 atoms): 178 to 350 s each on 8 vCPUs (AMD EPYC, Intel Xeon).", "single points in HSE06, DD-PBE0, HISS, with the search for lower states, in our DFT code, 3 runs (156 atoms): 37 to 99 s each on one H100.", "HSE06 relaxation and single point, in our DFT code, 3 runs (156 atoms): 21 to 45 s each on one H100.", "r²SCAN force constants by finite differences, in our DFT code, 3 runs (156 atoms): 175 to 359 s each on 8 vCPUs (AMD EPYC).", "the molecule N₂ in each method, with its modes, in our DFT code (2 atoms): 270 s on 8 vCPUs (AMD EPYC).", "the molecule O₂ in each method, in our DFT code (2 atoms): 65 s on one H200.", "r²SCAN relaxation and single point, in our DFT code (156 atoms): 10 s on one H200.", "single points in HSE06, DD-PBE0, HISS, with the search for lower states, in our DFT code (156 atoms): 33 s on one H200.", "HSE06 relaxation and single point, in our DFT code (156 atoms): 28 s on one H200.", "single points in r²SCAN, HSE06, DD-PBE0, HISS, with the search for lower states, in our DFT code (156 atoms): 98 s on one H200.", "single points in HSE06, with the search for lower states, in our DFT code (156 atoms): 31 s on one H200."]}